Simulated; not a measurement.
{"formula": "La5Si3N9", "space_group": "Cmce", "property": "surface energy and band edges", "of": {"face": "(0 0 1)", "termination": "half a plane of La2N4, with Si at 0.28 Å beneath it as cut"}, "method": {"name": "r²SCAN on a slab, with HSE06 for the band edges that are marked so", "program": "dft", "known_error": "In our tests on ten faces, ionisation energies were on average 0.4 eV off in HSE06 and 0.8 in r²SCAN, and up to 1.1 and 1.7 too low (MgO), and seven faces' affinities 0.3 and 0.4 eV off on average, and up to 0.9 and 1.2; the surface energy is untested."}, "notes": ["The cut leaves half of one plane on each side, and a face that ends in a whole plane can have very different values.", "The cut breaks 22.9 La–N (2.41 to 2.88 Å) and 3.3 Si–N (1.75 Å) bonds per nm², for the two new faces together.", "The slab is bare and stoichiometric. A learned potential (PET-OMat) chose its cut and starting positions, from which r²SCAN relaxed it, with its middle held. A reconstruction may have been missed.", "The remaining notes are on the crystal's structure and ground state.", "The gap in r²SCAN is typically 20 to 30% too narrow, by our tests."], "caution": "Some of these results are doubtful; see the notes after them.", "values": {"surface_energy_J_per_m2": 1.62, "ionisation_energy_eV": 4.12, "electron_affinity_eV": 1.82, "ionisation_energy_hse06_eV": 4.51, "electron_affinity_hse06_eV": 1.59, "gap_at_face_eV": 2.29, "tensile_surface_stress_averaged_over_directions_N_per_m": 1.1, "outer_atoms_move_out_from_slab_middle_A": {"La": 0.3, "N": {"least": -0.12, "greatest": 0.08}}}, "structure": {"cell": {"a": 10.677, "b": 11.435, "c": 16.032}, "sites": [["La", "8d", 0.2068, 0, 0], ["La", "8f", 0, 0.0038, 0.3863], ["La", "8f", 0, 0.0179, 0.8378], ["La", "16g", 0.2106, 0.2436, 0.6305], ["Si", "8e", 0.25, 0.0357, 0.25], ["Si", "8f", 0, 0.2223, 0.2737], ["Si", "8f", 0, 0.2381, 0.4824], ["N", "8f", 0, 0.1365, 0.0444], ["N", "8f", 0, 0.1626, 0.7056], ["N", "8f", 0, 0.2299, 0.8757], ["N", "16g", 0.1246, 0.1304, 0.2575], ["N", "16g", 0.1312, 0.1471, 0.4996], ["N", "16g", 0.2382, 0.0354, 0.8453]], "relaxed_in": "r²SCAN", "starting_structure": "a calculated one from the Materials Project", "slab": {"atoms": 136, "thickness_A": 32.1, "surface_cell": {"a": 7.82, "b": 7.82, "gamma": 93.9}}}, "ground_state": {"method": "r²SCAN", "program": "dft", "energy_above_hull_meV_per_atom": 0, "magnetic_order": "none"}, "notes_on_the_results": {"notes": ["Relaxing moves N atoms by up to 2.1 Å, so the values are of a face that has rearranged, and may no longer end as it was cut.", "The surface stress isn't converged with thickness: a thinner slab gives 0.9 N/m.", "Another cut of this face, which the learned potential puts about as low or lower, wasn't calculated to the end or failed a check."]}, "run_times": {"this_property": ["The learned potential PET-OMat, first guess at the structure, which DFT may not use (68 atoms): 12 s on 4 vCPUs (Intel Xeon).", "The learned potential PET-OMat, screening and relaxations of candidate slabs, 5 runs: from 10 s (at most 128 atoms) to 12 min (at most 200 atoms, 6 faces) on 16 vCPUs, summing to 23 min.", "r²SCAN relaxation in a fixed cell, 8 runs (cell with vacuum): from 43 s (68 atoms, 9 k-points, 7 steps) to 3.3 min (204 atoms, 3 k-points, 7 steps) on 16 vCPUs, summing to 16 min.", "r²SCAN single point, 20 runs: from 11 s (68 atoms, 4 k-points, cell with vacuum) to 7.2 min (136 atoms, 49 k-points, cell with vacuum) on 16 vCPUs (AMD EPYC), summing to 34 min.", "r²SCAN single point with band energies, 6 runs: from 11 s (68 atoms, 8 k-points, bands at 1 k-point) to 7.1 min (204 atoms, 6 k-points, bands at 17 k-points, cell with vacuum) on 16 vCPUs (AMD EPYC), summing to 21 min.", "HSE06 single point with band energies (68 atoms, 8 k-points, bands at 2 k-points): 89 s on 32 vCPUs (Intel Xeon).", "HSE06 single point, 4 runs (cell with vacuum): from 61 s (68 atoms, 4 k-points) to 7.3 min (136 atoms, 3 k-points) on 16 vCPUs (AMD EPYC), summing to 14 min.", "Together these used 29 vCPU-hours.", "These runs were for 6 cuts of its faces together."]}}